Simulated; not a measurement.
{"film": "amorphous In–Sn oxide (In:Sn = 5:1)", "defect": "one added H", "series": "Added H atoms in amorphous In–Sn oxide (In:Sn = 5:1), from site to site", "method": "Plane-wave PAW DFT in our DFT code, at the one k-point (¼, ¼, ¼) and at the film's own fixed lattice. r²SCAN found the structures, with the middle of a smooth cutoff at 330 eV in the searches and then at 540 eV. HSE06, DD-PBE0 and HISS are single points at those structures, at 510 eV. DD-PBE0 has 1/ε∞ = 0.242 of exact exchange, by the film's calculated ε∞, and HISS is a double range-separated hybrid. An even number of electrons was relaxed without spin, and then tested for a lower magnetic state in r²SCAN, but in the hybrids only at saddles with a narrow gap. \"HSE06, relaxed\" is no single point, but has each structure converged again in HSE06. At each charge DFT relaxed starting structures about the site, and for a full shell that stayed there a learned potential proposed more. The lowest form at the site was taken, which needn't be the lowest in the cell. Where hops were searched, it then settled, step by step, into any lower minimum that it reaches with its electrons kept, either over less than 0.2 eV or, if that minimum is no hop away, by a way no higher than its lowest hop. Values are for the settled form unless they say otherwise. H was searched throughout one sphere, of radius 3.5 Å about an O, so its forms lie at different places. At +1 it's a hydroxyl. At −1 it was searched as H⁻ on metal, and separately as a hydroxyl beside two electrons that metals trap within 4.2 Å of the H, and a level takes the lower of those in each method unless it says otherwise. That second search mostly began by drawing two metals together as the O between them made way, or by making room for a lone pair on any Sn, Sb or Ge. It had no learned potential, hops or settling, so how fast its form arises is unknown, and charge 0 wasn't started from it. A hop moves an O or H by over 1.5 Å to another site, or changes what an H is bonded to. It keeps any trapped electrons at every minimum and saddle on its way, and in r²SCAN has a barrier back of at least 0.15 eV. Its barrier is r²SCAN's highest saddle over the start, with no zero-point energy or correction for images. Where it has several, those within 0.1 eV of that one were tested too, and some lower ones, as where its prefactor is large. Its rate adds the waiting time over any of them that lengthens the wait by a quarter or more in some method. An untested one may still be the slowest. A rate is along that one way, and counts no time in any minimum but the start. A hop's end may fall further. A single hop may be undone, so these aren't the activation energies of diffusion. Climbing-image nudged elastic bands (NEBs) ran towards the likeliest neighbouring minima. A saddle was sought at each hump, and any that converged was relaxed down both sides, until saddles, or NEBs with no hump, joined the two ends, or a few rounds had run. The lowest hops found are given, with each sort of end in turn. Rates are from harmonic transition-state theory with quantum modes and no thermal expansion, times Skodje and Truhlar's tunnelling factor for a parabolic barrier. A prefactor is one saddle's rate divided by exp(−barrier/kT), so it includes the zero-point energy, which the barrier leaves out. Every method's rate has r²SCAN's prefactor, in which any other mode within 15 cm⁻¹ of zero counts as 15. The modes are the whole cell's, at the lower cutoff. Structures and charges are r²SCAN's. A metal counts as bonded to O and to H within 2.65 and 2.45 Å for In and 2.6 and 2.35 Å for Sn. A bond to O is broken or made if it passes that by 0.15 Å on both sides. Coordinates are in Å from the O, the vacant site, the H or the middle of two H.", "film's_making": "The film is modelled by 6 cubic and periodic cells of 155 atoms, with no surface and no hydrogen of their own. They're fully oxidised (In at +3, Sn at +4), so no cation dopes them, and they have no carriers. A learned potential cooled each from a melt, at 30 K/ps from 1,900 to 700 K, at no pressure. Its cations began mixed at random, and cells so small can't show whether they would separate. 3 more of this film's cells were dropped for beginning to crystallise. r²SCAN relaxed the cells to zero pressure, though a cube keeps a shear stress, mostly of 1 to 2 GPa, and aged them: it put a vacancy (neutral, and +2) or a proton at each O, or a hydride beside each metal atom, relaxed, undid that and relaxed again, and kept forms that were over 0.04 eV lower with no O–O or metal–metal bond. A wider search can still find lower ones. A sputtered or ALD film isn't made so, and its structure may differ.", "known_errors": "A random sample of defects was repeated, across some tens of amorphous oxides of In or Sn with various other cations. At the same structures, 55 r²SCAN barriers differed in VASP by 0.04 eV (root mean square; 5% of their mean). Against the RPA at the same structures, 227 barriers differed by 14% of their mean in r²SCAN, 8% in HSE06, 7% in DD-PBE0 and 18% in HISS (root mean squares). On average r²SCAN's were 7% lower, and HISS's 7% higher. The following tests are of the same methods in amorphous In–Ga–Zn oxides, and not in this film. At 34 sites r²SCAN's search was repeated with twice the effort and another seed. Of their 50 lowest barriers, 37 stayed within 0.05 eV. The rest moved by a median of 24%, and three several-fold, mostly as the defect began in another form. At the full cutoff and with opposite finite differences, 12 hops' r²SCAN prefactors moved by 0.08 of a decade (root mean square; 20%), but the harmonic approximation itself wasn't tested. Converged again in cells eight times as large, in r²SCAN at the lower cutoff, 61 barriers moved by 0.10 eV (root mean square; 12% of their mean), and most where the defect rearranges the film widely. Nine more had saddles whose filled level lay over r²SCAN's conduction edge or within 0.3 eV of it, and at least four of those ionised. Even with their electrons kept at the defect, the nine fell by 25% on average (17% in HSE06 at those structures), and two by over 75%. ", "lab_check": "Nothing that this method gives for defects in this film has been checked against measurements. Against six measured amorphous oxides with Sn or Mg, HSE06's gaps were on average 31% too narrow, and HISS's and DD-PBE0's 12 and 15% off (root mean squares). What follows is of the same method in oxides of In, Ga and Zn alone. We found no measurement of single hops in a film, or of H⁻'s, so only H⁺'s long-range diffusion was tested. For H⁺ in crystalline In₂O₃, HSE06's diffusivity at 450 °C was 6 times the measured one, within our bar of 30 times, but its activation energy was 44% (0.21 eV) too high, which misses our bar of 25%. In amorphous InGaZnO₄, HSE06's diffusivity (a geometric mean of eight cells) was off from four measured ones by a factor of 12 (from the logarithms' root mean square), within the bar of 30, being about 12 times too low at 100 °C and 19 times too high at 400. Its activation energy was 54% (0.44 eV) over the slope through those four, which misses the bar of 25%, and the other methods' were 46 to 68% over. The search was widened after the first comparison, in which HSE06 had a factor of 14 and 61%. The four are from one study, by way of a later paper's figure, of films rich in H whose ratio we took to be 1:1:1, and don't lie on one line: deuterium's slope up to 200 °C is 0.89 eV, and H's from 300 °C is 1.29. In crystalline ZnO, where we set no bar as measured slopes disagree, HSE06's diffusivity at 300 °C was about 85 times two measured ones, which traps may lower. Models of films' anneals and transistors' drift that were built on like calculations have missed their tests against measurements.", "cell": {"atoms": "In50 Sn10 O95", "side_Å": 12.63, "film's_density_g/cm³": 6.92}, "site": "cell 1, site 142, an O that was chosen at random, apart from its cell's others", "charges": [{"charge": "+1", "start": {"hydrogen_is": "a hydroxyl", "hydrogen": [{"nearest_O_Å": 0.97, "next_O_Å": 2.19, "between_those_O_Å": 2.77, "nearest_O's_metals": "In at 2.09 Å (6 O), In at 2.25 Å (7 O), In at 2.57 Å (6 O)", "Bader_charge_e": 0.59}]}, "search": "17 relaxations at neighbouring places, 42 NEBs and 50 saddles", "hops": [{"hop": "the proton moves to another O", "saddles_on_the_way": 1, "H_moves_Å": [1.55], "film's_change": {"furthest_move": "O by 1.00 Å", "move_over_0.5_Å": "2 O", "bonds_broken": "2 In–O", "bonds_made": "2 In–O"}, "saddle": {"its_unstable_mode_moves_most": "H", "hydrogen": [{"nearest_O_Å": 1.165, "next_O_Å": 1.32, "between_those_O_Å": 2.48, "nearest_O's_metals": "In at 2.09 Å (5 O), In at 2.26 Å (6 O), In at 2.55 Å (6 O)", "Bader_charge_e": 0.61}], "atoms_within_3.5_Å_of_the_moving_H_xyz": "H 0.00 0.00 0.00; O 0.43 0.26 -1.05; O -0.45 -0.12 1.24; In 1.55 1.86 -0.30; O -1.82 -1.37 -0.88; In -1.73 0.60 -1.65; O 2.45 0.29 0.84; O -1.79 1.92 -0.08; In -0.46 -2.11 1.69; In 2.32 -1.37 -0.55; O 0.84 -2.63 0.18; In 1.00 0.60 2.69; In -2.51 1.20 1.71; O 1.14 2.60 1.71", "imaginary_wavenumber_cm⁻¹": 746}, "end": {"hydrogen_is": "a hydroxyl", "hydrogen": [{"nearest_O_Å": 0.976, "next_O_Å": 2.1, "between_those_O_Å": 2.81, "nearest_O's_metals": "In at 2.15 Å (5 O), In at 2.33 Å (6 O), In at 2.37 Å (6 O)", "Bader_charge_e": 0.58}]}, "end_over_the_start_eV": {"r²SCAN": 0.18, "HSE06": 0.11, "DD-PBE0": 0.12, "HISS": 0.03, "HSE06, relaxed": 0.13}, "barrier_eV": {"r²SCAN": 0.64, "HSE06": 0.62, "DD-PBE0": 0.62, "HISS": 0.67, "HSE06, relaxed": 0.65}, "barrier's_range_across_methods": {"eV": 0.06, "percent_of_their_mean": 9}, "zero-point_change_eV": -0.11, "rates": {"100 °C": {"prefactor_THz": 110.0, "log10_of_the_rate_per_second": {"r²SCAN": 5.4, "HSE06": 5.7, "DD-PBE0": 5.6, "HISS": 4.9, "HSE06, relaxed": 5.3}, "range_in_decades": 0.8, "H's_rate_over_D's": 4.1}, "250 °C": {"prefactor_THz": 34.0, "log10_of_the_rate_per_second": {"r²SCAN": 7.4, "HSE06": 7.6, "DD-PBE0": 7.5, "HISS": 7.0, "HSE06, relaxed": 7.3}, "range_in_decades": 0.5, "H's_rate_over_D's": 2.8}, "400 °C": {"prefactor_THz": 19.0, "log10_of_the_rate_per_second": {"r²SCAN": 8.5, "HSE06": 8.7, "DD-PBE0": 8.6, "HISS": 8.2, "HSE06, relaxed": 8.4}, "range_in_decades": 0.4, "H's_rate_over_D's": 2.3}}}, {"hop": "the proton moves to another O", "saddles_on_the_way": 1, "H_moves_Å": [1.52], "film's_change": {"furthest_move": "O by 0.97 Å", "move_over_0.5_Å": "2 O", "bonds_broken": "2 In–O", "bonds_made": "3 In–O"}, "saddle": {"its_unstable_mode_moves_most": "H", "hydrogen": [{"nearest_O_Å": 0.998, "next_O_Å": 1.82, "between_those_O_Å": 2.72, "nearest_O's_metals": "Sn at 2.09 Å (5 O), In at 2.20 Å (6 O), In at 2.33 Å (6 O)", "Bader_charge_e": 0.62}], "atoms_within_3.5_Å_of_the_moving_H_xyz": "H 0.00 0.00 0.00; O -0.66 -0.25 -0.71; O 0.28 0.67 1.67; O 1.76 -1.51 0.17; In 0.65 -1.35 1.94; In -0.51 1.73 -1.67; O 1.65 1.37 -1.48; Sn -0.19 -1.84 -1.99; In -2.53 -1.15 0.34; O -0.49 2.89 0.04; O -1.25 -2.27 1.63; In -1.45 2.10 1.76; O -2.96 0.65 1.25; In 3.29 -0.30 -0.52; O 1.27 -0.88 -3.05; O -1.86 -2.73 -1.08", "imaginary_wavenumber_cm⁻¹": 83}, "end": {"hydrogen_is": "a hydroxyl", "hydrogen": [{"nearest_O_Å": 1.015, "next_O_Å": 1.62, "between_those_O_Å": 2.6, "nearest_O's_metals": "Sn at 2.07 Å (5 O), In at 2.20 Å (6 O), In at 2.38 Å (6 O)", "Bader_charge_e": 0.63}]}, "end_over_the_start_eV": {"r²SCAN": 0.44, "HSE06": 0.42, "DD-PBE0": 0.43, "HISS": 0.42, "HSE06, relaxed": 0.43}, "barrier_eV": {"r²SCAN": 0.75, "HSE06": 0.81, "DD-PBE0": 0.81, "HISS": 0.92, "HSE06, relaxed": 0.82}, "barrier's_range_across_methods": {"eV": 0.17, "percent_of_their_mean": 20}, "zero-point_change_eV": -0.04, "rates": {"100 °C": {"prefactor_THz": 35.0, "log10_of_the_rate_per_second": {"r²SCAN": 3.4, "HSE06": 2.5, "DD-PBE0": 2.6, "HISS": 1.2, "HSE06, relaxed": 2.5}, "range_in_decades": 2.3, "H's_rate_over_D's": 1.2}, "250 °C": {"prefactor_THz": 28.0, "log10_of_the_rate_per_second": {"r²SCAN": 6.2, "HSE06": 5.6, "DD-PBE0": 5.6, "HISS": 4.6, "HSE06, relaxed": 5.6}, "range_in_decades": 1.6, "H's_rate_over_D's": 1.1}, "400 °C": {"prefactor_THz": 24.0, "log10_of_the_rate_per_second": {"r²SCAN": 7.8, "HSE06": 7.3, "DD-PBE0": 7.3, "HISS": 6.5, "HSE06, relaxed": 7.3}, "range_in_decades": 1.3, "H's_rate_over_D's": 1.1}}}, {"hop": "the proton moves to another O", "saddles_on_the_way": 5, "at_the_highest": "a rearrangement on the way", "H_moves_Å": [3.73], "film's_change": {"furthest_move": "O by 1.59 Å", "move_over_0.5_Å": "8 O and 1 In", "bonds_broken": "4 In–O", "bonds_made": "6 In–O"}, "saddle": {"its_unstable_mode_moves_most": "O", "hydrogen": [{"nearest_O_Å": 0.971, "next_O_Å": 1.99, "between_those_O_Å": 2.82, "nearest_O's_metals": "In at 2.16 Å (6 O), In at 2.18 Å (6 O), In at 2.48 Å (6 O)", "Bader_charge_e": 0.55}], "moving_O's_metals": "Sn at 1.95 Å (6 O), Sn at 1.97 Å (6 O)", "atoms_within_3.5_Å_of_the_moving_O_xyz": "O 0.00 0.00 0.00; Sn 0.56 1.12 1.49; Sn 0.51 -0.51 -1.83; O -1.49 1.44 1.82; O -1.43 -1.33 -2.00; O -0.04 -2.86 0.46; O 0.29 1.35 -2.59; O 2.51 0.04 -1.54; O 0.54 -0.33 2.90; O 0.60 3.00 0.37; In -0.70 2.77 -1.43; O 2.71 1.30 1.15; O -3.02 -1.43 0.28; In 0.30 -2.33 2.43; In -2.76 -0.27 1.98; O -2.49 1.59 -1.86", "imaginary_wavenumber_cm⁻¹": 54}, "end": {"hydrogen_is": "a hydroxyl", "hydrogen": [{"nearest_O_Å": 0.965, "next_O_Å": 2.07, "between_those_O_Å": 2.65, "nearest_O's_metals": "In at 2.14 Å (6 O), In at 2.19 Å (5 O), In at 2.42 Å (6 O)", "Bader_charge_e": 0.57}]}, "end_over_the_start_eV": {"r²SCAN": -0.02, "HSE06": -0.04, "DD-PBE0": -0.03, "HISS": -0.03, "HSE06, relaxed": -0.01}, "barrier_eV": {"r²SCAN": 0.86, "HSE06": 0.93, "DD-PBE0": 0.93, "HISS": 1.1, "HSE06, relaxed": 0.92}, "barrier's_range_across_methods": {"eV": 0.23, "percent_of_their_mean": 25}, "zero-point_change_eV": -0.03, "other_saddles_that_slow_it": [{"over_r²SCAN's_highest_eV": {"r²SCAN": -0.02, "HSE06": -0.13, "DD-PBE0": -0.12, "HISS": -0.17}, "imaginary_wavenumber_cm⁻¹": 195, "zero-point_change_eV": -0.09, "prefactor_THz": {"100 °C": 180.0, "250 °C": 79.0, "400 °C": 50.0}}, {"over_r²SCAN's_highest_eV": {"r²SCAN": -0.05, "HSE06": -0.11, "DD-PBE0": -0.11, "HISS": -0.12}, "imaginary_wavenumber_cm⁻¹": 33, "zero-point_change_eV": -0.03, "prefactor_THz": {"100 °C": 34.0, "250 °C": 26.0, "400 °C": 23.0}}], "rates": {"100 °C": {"prefactor_THz": 29.0, "log10_of_the_rate_per_second": {"r²SCAN": 1.7, "HSE06": 0.9, "DD-PBE0": 0.9, "HISS": -1.4, "HSE06, relaxed": 1.1}, "range_in_decades": 3.0, "H's_rate_over_D's": 1.1}, "250 °C": {"prefactor_THz": 25.0, "log10_of_the_rate_per_second": {"r²SCAN": 4.9, "HSE06": 4.4, "DD-PBE0": 4.4, "HISS": 2.8, "HSE06, relaxed": 4.5}, "range_in_decades": 2.1, "H's_rate_over_D's": 1.2}, "400 °C": {"prefactor_THz": 23.0, "log10_of_the_rate_per_second": {"r²SCAN": 6.7, "HSE06": 6.3, "DD-PBE0": 6.3, "HISS": 5.1, "HSE06, relaxed": 6.4}, "range_in_decades": 1.6, "H's_rate_over_D's": 1.2}}, "notes": ["Its rates, and H's over D's (in r²SCAN), count the other saddles given too, while the barrier and the prefactor beside them are those of r²SCAN's highest alone. A height over it is from single points at both saddles, as the search left them, with spin tested only at a narrow gap. Relaxed HSE06 takes HSE06's."]}]}, {"charge": "−1", "start": {"hydrogen_is": "H on metal", "hydrogen": [{"nearest_O_Å": 2.499, "its_metals": "In at 1.84 Å (5 O), In at 1.99 Å (5 O)", "Bader_charge_e": -0.44}]}, "search": "22 relaxations at neighbouring places, 11 NEBs and 21 saddles", "ionising": "It can give electrons to the conduction band, as it becomes a hydroxyl. In r²SCAN the lowest such way found has its top 0.56 eV over the start. That is only an upper bound, and has no rate, since the band lies well over its true edge at this k-point. That way is lower than any hop that was found at this charge, so in r²SCAN it would probably ionise first.", "hops": [{"hop": "H moves among the metals", "saddles_on_the_way": 2, "H_moves_Å": [2.83], "film's_change": {"furthest_move": "O by 1.89 Å", "move_over_0.5_Å": "2 O", "bonds_broken": "2 In–O", "bonds_made": "2 In–O"}, "saddle": {"its_unstable_mode_moves_most": "O", "hydrogen": [{"nearest_O_Å": 2.082, "its_metals": "In at 1.81 Å (5 O), In at 2.02 Å (5 O)", "Bader_charge_e": -0.37}], "moving_O's_metals": "In at 2.08 Å (5 O), In at 2.24 Å (6 O), In at 2.25 Å (5 O), In at 2.64 Å (5 O)", "atoms_within_3.5_Å_of_the_moving_O_xyz": "O 0.00 0.00 0.00; In -0.87 1.81 -0.54; H 0.37 -0.19 2.04; In -1.74 -1.36 0.39; In 0.36 -0.86 -2.04; In 1.97 0.92 1.50; O 0.23 1.34 -2.35; O -1.69 -1.30 -1.71; O 1.98 -2.04 -1.52; O -0.52 -3.02 1.15; O -2.14 2.23 1.16; O 0.71 2.76 1.75; O 3.18 0.90 -0.91", "imaginary_wavenumber_cm⁻¹": 66}, "end": {"hydrogen_is": "H on metal", "hydrogen": [{"nearest_O_Å": 2.39, "its_metals": "In at 1.74 Å (4 O), In at 2.17 Å (5 O), In at 2.25 Å (5 O)", "Bader_charge_e": -0.41}]}, "end_over_the_start_eV": {"r²SCAN": -0.24, "HSE06": -0.29, "DD-PBE0": -0.29, "HISS": -0.31, "HSE06, relaxed": -0.3}, "barrier_eV": {"r²SCAN": 0.68, "HSE06": 0.89, "DD-PBE0": 0.88, "HISS": 1.25, "HSE06, relaxed": 0.87}, "barrier's_range_across_methods": {"eV": 0.57, "percent_of_their_mean": 62}, "zero-point_change_eV": -0.08, "rates": {"100 °C": {"prefactor_THz": 960.0, "log10_of_the_rate_per_second": {"r²SCAN": 5.8, "HSE06": 2.9, "DD-PBE0": 3.1, "HISS": -1.9, "HSE06, relaxed": 3.3}, "range_in_decades": 7.7, "H's_rate_over_D's": 1.1}, "250 °C": {"prefactor_THz": 700.0, "log10_of_the_rate_per_second": {"r²SCAN": 8.3, "HSE06": 6.2, "DD-PBE0": 6.4, "HISS": 2.8, "HSE06, relaxed": 6.5}, "range_in_decades": 5.5, "H's_rate_over_D's": 1.0}, "400 °C": {"prefactor_THz": 610.0, "log10_of_the_rate_per_second": {"r²SCAN": 9.7, "HSE06": 8.1, "DD-PBE0": 8.2, "HISS": 5.4, "HSE06, relaxed": 8.3}, "range_in_decades": 4.3, "H's_rate_over_D's": 1.0}}}, {"hop": "H moves among the metals", "saddles_on_the_way": 1, "H_moves_Å": [3.17], "film's_change": {"furthest_move": "O by 1.41 Å", "move_over_0.5_Å": "3 O and 1 In", "bonds_broken": "5 In–O", "bonds_made": "6 In–O"}, "saddle": {"its_unstable_mode_moves_most": "H", "hydrogen": [{"nearest_O_Å": 2.263, "its_metals": "In at 1.76 Å (5 O), In at 2.36 Å (5 O)", "Bader_charge_e": -0.4}], "atoms_within_3.5_Å_of_the_moving_H_xyz": "H 0.00 0.00 0.00; In 1.31 1.05 0.53; O -2.10 0.53 -0.66; O 0.35 -2.12 -0.87; In -1.08 -0.88 -1.91; O -0.35 1.62 1.89; In -0.11 -2.26 1.13; O 2.19 0.54 -1.49; O -1.96 -1.27 1.43; O 2.47 -0.63 1.04; In -2.38 1.14 1.34; In 2.37 -1.58 -1.02; O -0.14 0.33 -3.37", "imaginary_wavenumber_cm⁻¹": 225}, "end": {"hydrogen_is": "H on metal", "hydrogen": [{"nearest_O_Å": 2.351, "its_metals": "In at 1.82 Å (4 O), In at 2.09 Å (5 O)", "Bader_charge_e": -0.45}]}, "end_over_the_start_eV": {"r²SCAN": 0.85, "HSE06": 0.88, "DD-PBE0": 0.88, "HISS": 1.01}, "barrier_eV": {"r²SCAN": 1.23, "HSE06": 1.21, "DD-PBE0": 1.21, "HISS": 1.3, "HSE06, relaxed": 1.18}, "barrier's_range_across_methods": {"eV": 0.11, "percent_of_their_mean": 9}, "zero-point_change_eV": -0.03, "rates": {"100 °C": {"prefactor_THz": 200.0, "log10_of_the_rate_per_second": {"r²SCAN": -2.3, "HSE06": -2.0, "DD-PBE0": -2.0, "HISS": -3.2, "HSE06, relaxed": -1.6}, "range_in_decades": 1.5, "H's_rate_over_D's": 1.2}, "250 °C": {"prefactor_THz": 200.0, "log10_of_the_rate_per_second": {"r²SCAN": 2.5, "HSE06": 2.7, "DD-PBE0": 2.7, "HISS": 1.8, "HSE06, relaxed": 2.9}, "range_in_decades": 1.1, "H's_rate_over_D's": 1.2}, "400 °C": {"prefactor_THz": 200.0, "log10_of_the_rate_per_second": {"r²SCAN": 5.1, "HSE06": 5.3, "DD-PBE0": 5.3, "HISS": 4.6, "HSE06, relaxed": 5.5}, "range_in_decades": 0.9, "H's_rate_over_D's": 1.2}}, "notes": ["At the end, relaxing in HSE06 led to another structure, with a move of 0.6 Å, so that has no value."]}]}], "note_on_the_runs": "A run of rough relaxations has up to four, with the time of all and the steps of the longest.", "run_times": ["rough r²SCAN relaxations of a search, in our DFT code, 11 runs (156 atoms): 104 to 1,692 s each on 4 vCPUs (AMD EPYC, Intel Xeon).", "rough r²SCAN bands, with their saddles and descents, in our DFT code, 53 runs (156 atoms): 280 to 11,293 s each on 4 vCPUs (AMD EPYC, Intel Xeon).", "r²SCAN saddle search and single point, in our DFT code, 6 runs (156 atoms): 199 to 414 s each on 8 vCPUs (AMD EPYC, Intel Xeon).", "single points in HSE06, DD-PBE0, HISS, with the search for lower states, in our DFT code, 10 runs (156 atoms): 36 to 57 s each on one H100.", "HSE06 saddle search and single point, in our DFT code, 5 runs (156 atoms): 28 to 54 s each on one H100.", "r²SCAN relaxation and single point, in our DFT code, 5 runs (156 atoms): 125 to 408 s each on 8 vCPUs (AMD EPYC, Intel Xeon).", "HSE06 relaxation and single point, in our DFT code, 5 runs (156 atoms): 21 to 24 s each on one H100.", "the whole cell's rough r²SCAN force constants, by finite differences, in our DFT code, 10 runs (156 atoms): 162 to 195 s each on one H100.", "single points in r²SCAN, HSE06, DD-PBE0, HISS, with the search for lower states, in our DFT code, 4 runs (156 atoms): 41 to 66 s each on one H100."]}